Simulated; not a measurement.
{"formula": "Sr2Cr2OSe2F2", "space_group": "I4/mmm", "property": "electronic permittivity and Born charges", "method": {"name": "HSE06 perturbation theory, with the ions held, on the structure from r²SCAN, in its magnetic order", "program": "dft", "known_error": "In our tests of HSE06 on 15 magnetic insulators, beside four in which it gave no value or didn't finish, the electronic permittivity was typically 6% from the measured one, and no crystal's mean error was much over 10%, except in two compounds of Eu, whose values were 20 and 51% too high."}, "notes": ["The indices and the reflectance, at normal incidence, hold well below the gap and above the vibrations, and the polarisability is by Clausius and Mossotti's relation. A single permittivity is a mean over directions, and the single index and the reflectance follow from the mean electronic permittivity. The principal indices are listed lowest first, and the birefringence is their spread.", "Tensors have x along a and y in the plane of a and b, and a Born tensor is that of the atom at its site's listed position, with a row for each direction of the field.", "The structure's stability wasn't tested in HSE06.", "The remaining notes are on the crystal's structure and ground state.", "r²SCAN can choose the wrong magnetic order, or give one to a crystal that really has none.", "r²SCAN puts the magnetic metals Cr, Fe and Co too low in energy beside many of their compounds, so this crystal's energy above the hull may be too high."], "caution": "Some of these results are doubtful; see the notes after them.", "values": {"electronic_permittivity": 4.74, "refractive_index": 2.18, "principal_refractive_indices": [2.021, 2.25, 2.25], "birefringence": 0.229, "reflectance_below_the_gap": 0.137, "electronic_polarisability_Å3_per_formula_unit": 20.9, "electronic_permittivity_tensor": [[5.06, 0, 0], [0, 5.06, 0], [0, 0, 4.09]], "born_charges_e": [{"site": "Sr", "mean": 2.78, "tensor": [[2.56, 0, 0], [0, 2.56, 0], [0, 0, 3.22]]}, {"site": "Cr", "mean": 2.01, "tensor": [[2.35, 0, 0], [0, 2.55, 0], [0, 0, 1.14]]}, {"site": "O", "mean": -2.32, "tensor": [[-3.11, 0, 0], [0, -3.11, 0], [0, 0, -0.74]]}, {"site": "Se", "mean": -1.99, "tensor": [[-2.14, 0, 0], [0, -2.14, 0], [0, 0, -1.69]]}, {"site": "F", "mean": -1.65, "tensor": [[-1.32, 0, 0], [0, -1.32, 0], [0, 0, -2.3]]}]}, "structure": {"cell": {"a": 4.075, "c": 18.973}, "sites": [["Sr", "4e", 0, 0, 0.1755], ["Cr", "4c", 0, 0.5, 0], ["O", "2a", 0, 0, 0], ["Se", "4e", 0, 0, 0.4026], ["F", "4d", 0, 0.5, 0.25]], "relaxed_in": "r²SCAN", "starting_structure": "a guess, made by putting other elements into a known structure and scaling its cell"}, "ground_state": {"method": "r²SCAN", "program": "dft", "energy_above_hull_meV_per_atom": 56, "magnetic_order": "antiferromagnetic"}, "notes_on_the_results": {"notes": ["Where the gap without exact exchange is narrow or closed, as it is here, HSE06's electronic permittivity can be far off.", "The remaining notes are on the crystal's structure and ground state.", "Without a U, the gap in r²SCAN of a compound with moments on an open d shell can be several times too narrow."]}, "run_times": {"this_property": ["HSE06 single point (9 atoms, 64 k-points, spin-polarised): 69 s on 16 vCPUs (Intel Xeon).", "HSE06 DFPT permittivity and Born charges with their ground state (9 atoms, 64 k-points, spin-polarised): 22 min on 32 vCPUs (Intel Xeon).", "Together these used 12 vCPU-hours."]}}